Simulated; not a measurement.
{"formula": "DyAg(C2O4)(SO4)·H2O", "space_group": "C2/m", "property": "orbital make-up of the electronic states", "method": {"name": "r²SCAN+rVV10, with Löwdin's projections of the states", "program": "our DFT code", "known_error": "In our tests on 61 crystals, our DFT code and VASP agreed within 0.05 eV on a centre and 1 point on a share nine times in ten, but another choice of orbitals often changes a share by 10 to 60% of itself, and typically moves a centre by 0.1 eV, or by 0.3 for an early metal's d and 0.7 for a metal's p."}, "notes": ["Our DFT code projects the states on free atoms' orbitals, made orthogonal by Löwdin's method, and our own script averages over energy, so counts and shares are approximate.", "A shell's centre is the mean energy of the middle 80% of its filled states, over all its element's atoms, and its marks are the means around their 10% and 90% points. Its count includes its share of the bonds, so a formally empty shell has one too.", "Energies are from the valence-band top, and states are counted down to −12 eV. A shell may have gaps between its marks, so its centre is a mean and needn't be a level. Weight in a distant band can pull a mark far out, and the centre too.", "The shares of the highest filled and the lowest empty state are means over any states that are degenerate with them. Those within 0.3 eV can differ, since a flatter band nearby can outweigh that state.", "The rest of the states lies in shells that aren't named, such as most elements' outer s, or in no orbital, as between the atoms. Most metals' empty p shells aren't projected on, so their neighbours' counts and shares take in part of that weight.", "The d shell of Dy is wide enough to take in part of the neighbours' states, so its weight in the filled states can be too high.", "The remaining notes are on the crystal's structure and ground state.", "Dy is calculated as trivalent, with its 4f electrons held in the core, so their moment and levels are left out. Its PAW file is pslibrary's, regenerated with an added f projector that was set by agreement with VASP.", "r²SCAN+rVV10 puts Cu's and Ag's filled d levels too high, so such a compound's gap is typically 0.8 to 1.5 eV too narrow, and can close."], "caution": "Some of these results are doubtful; see the notes after them.", "structure": {"cell": {"a": 13.518, "b": 6.853, "c": 8.991, "beta": 116.37}, "sites": [["Ag", "4i", 0.0822, 0, 0.1675], ["Dy", "4i", 0.2443, 0, 0.7626], ["H", "4i", 0.3036, 0, 0.4815], ["H", "4i", 0.4169, 0, 0.642], ["C", "4g", 0, 0.3899, 0], ["C", "4i", 0.018, 0, 0.4303], ["S", "4i", 0.3286, 0, 0.2034], ["O", "4i", 0.0564, 0, 0.7162], ["O", "4i", 0.1199, 0, 0.4726], ["O", "4i", 0.2564, 0, 0.0222], ["O", "4i", 0.3366, 0, 0.6014], ["O", "4i", 0.4447, 0, 0.2394], ["O", "8j", 0.0901, 0.3081, 0.0889], ["O", "8j", 0.1985, 0.3267, 0.7216]], "relaxed_in": "r²SCAN+rVV10", "starting_structure": "a calculated one from the Materials Project"}, "values": {"filled_shells": {"Ag 4d": {"electrons_per_atom": 9.9, "centre_eV": -1.28, "lower_mark_eV": -3.0, "upper_mark_eV": -0.3}, "Dy 5d": {"electrons_per_atom": 1.2, "centre_eV": -5.0, "lower_mark_eV": -8.6, "upper_mark_eV": -1.8}, "H 1s": {"electrons_per_atom": 0.3, "centre_eV": -7.84, "lower_mark_eV": -9.3, "upper_mark_eV": -5.2}, "C 2p": {"electrons_per_atom": 1.9, "centre_eV": -7.21, "lower_mark_eV": -11.6, "upper_mark_eV": -3.4}, "S 3p": {"electrons_per_atom": 1.2, "centre_eV": -6.9, "lower_mark_eV": -7.8, "upper_mark_eV": -4.6}, "O 2p": {"electrons_per_atom": 4.8, "centre_eV": -3.99, "lower_mark_eV": -7.8, "upper_mark_eV": -1.2}}, "shares_within_0.3_eV_of_the_valence_band_top_percent": {"Ag 4d": 62, "O 2p": 31, "C 2p": 2, "the rest": 5}, "shares_within_0.3_eV_of_the_conduction_band_bottom_percent": {"C 2p": 46, "O 2p": 45, "Dy 5d": 2, "Ag 4d": 1, "the rest": 6}, "shares_of_the_highest_filled_state_percent": {"Ag 4d": 50, "O 2p": 41, "C 2p": 2, "the rest": 7}, "shares_of_the_lowest_empty_state_percent": {"C 2p": 45, "O 2p": 45, "Dy 5d": 2, "the rest": 7}}, "ground_state": {"method": "r²SCAN+rVV10", "program": "our DFT code", "energy_above_hull_meV_per_atom": 53, "magnetic_order_without_4f_moments": "none"}, "notes_on_the_results": {"notes": ["What a shell has below the lowest energy that is counted, as in the 2s bands of N, O and F, is left out, so its count can be short. That limit may run through a band here, so the marks and centres of C 2p may depend on it."]}, "run_times": {"this_property": ["Our DFT code, r²SCAN+rVV10 single point with density of states (32 atoms, 75 k-points, 700-point k-mesh for the density of states): 83 s on 16 vCPUs (AMD EPYC)."]}}